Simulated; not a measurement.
{"formula": "Sr6Ge5N2", "space_group": "Pmmn", "property": "surface energy and work function", "of": {"face": "(0 0 1)", "termination": "2 Sr, with 2 Ge at 0.29 Å beneath it as cut"}, "method": {"name": "r²SCAN on a slab", "program": "dft", "known_error": "In our r²SCAN tests, work functions were 0.2 eV too low on average and up to 0.7 (37 faces of 16 crystals), and five elements' mean surface energies within 21% of measurement; compounds' are untested."}, "notes": ["The surface stress is rough: in our test on one face of a metal, it went from 0.8 to 1.9 N/m with the mesh and the thickness.", "The cut breaks 22.1 Sr–Ge (3.25 to 3.66 Å) bonds per nm², for the two new faces together.", "The slab is bare and stoichiometric. A learned potential (PET-OMat) chose its cut and starting positions, from which r²SCAN relaxed it. A reconstruction may have been missed, and no other thickness was tried."], "structure": {"origin_choice": 2, "cell": {"a": 4.024, "b": 17.988, "c": 9.112}, "sites": [["Sr", "2a", 0.25, 0.25, 0.241], ["Sr", "2b", 0.25, 0.75, 0.1626], ["Sr", "4e", 0.25, 0.0661, 0.8859], ["Sr", "4e", 0.25, 0.6104, 0.4635], ["Ge", "2a", 0.25, 0.25, 0.5804], ["Ge", "4e", 0.25, 0.0554, 0.2627], ["Ge", "4e", 0.25, 0.6194, 0.8542], ["N", "4e", 0.25, 0.1669, 0.7071]], "relaxed_in": "r²SCAN", "starting_structure": "a calculated one from the Materials Project", "slab": {"atoms": 52, "thickness_A": 18.2, "surface_cell": {"a": 4.02, "b": 17.99, "gamma": 90.0}}}, "values": {"surface_energy_J_per_m2": 0.77, "work_function_eV": 3.05, "tensile_surface_stress_averaged_over_directions_N_per_m": 0.3, "outer_atoms_move_out_from_slab_middle_A": {"Sr": 0.01}}, "ground_state": {"method": "r²SCAN", "program": "dft", "energy_above_hull_meV_per_atom": 0, "magnetic_order": "none"}, "notes_on_the_results": {"notes": ["Another cut of this face gives 0.76 J/m²."]}, "run_times": {"this_property": ["The learned potential PET-OMat, first guess at the structure, which DFT may not use (26 atoms): 12 s on 4 vCPUs (AMD EPYC).", "The learned potential PET-OMat, screening and relaxations of candidate slabs, 3 runs (at most 112 atoms): from 37 s (1 face) to 7.3 min (13 faces) on 16 vCPUs (AMD EPYC), summing to 9.0 min.", "r²SCAN relaxation in a fixed cell, 3 runs (52 atoms, cell with vacuum): from 37 s (27 k-points, 5 steps) to 2.0 min (18 k-points, 5 steps) on 16 vCPUs, summing to 4.0 min.", "r²SCAN relaxation in a fixed cell (26 atoms, 36 k-points, cell with vacuum, 5 steps): 85 s on 4 vCPUs (AMD EPYC 9R45).", "r²SCAN single point, 2 runs (52 atoms, 56 k-points, cell with vacuum): 2.9 to 9.5 min each on 4 vCPUs.", "r²SCAN single point, 5 runs: from 25 s (26 atoms, 84 k-points, cell with vacuum) to 3.6 min (52 atoms, 42 k-points, cell with vacuum) on 16 vCPUs, summing to 7.8 min.", "Together these used 6.5 vCPU-hours.", "These runs were for 4 cuts of its faces together."]}}